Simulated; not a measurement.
{"formula": "La4Cu3Bi8", "space_group": "P-4m2", "property": "barrier to an atom's migration", "of": {"atom": "La", "mechanism": "vacancy", "path": "the easiest that leads in all three directions"}, "method": {"name": "r²SCAN+rVV10 in a supercell, on paths from nudged elastic bands in the learned potential PET-MAD", "program": "The DFT code, with UPET 0.3.1 and ASE 3.30 for the paths", "known_error": ""}, "notes": ["The barrier is the least energy, above the lowest form of one isolated vacancy, at which the hops that were found join into one network in three directions. The energy to make the vacancy, its binding to other defects, and zero-point motion are left out.", "The supercell has 120 atoms and repeats every 12.9 Å, with the crystal's lattice held. The vacancy is neutral, since the crystal is a metal.", "The potential's own figures come from structures that the learned potential PET-MAD relaxed and DFT didn't. The potential was trained on r²SCAN.", "Only hops between La's own sites were tried, though in an alloy a path through another element's may be lower.", "An element's sites are numbered in the order in which the structure lists them.", "The search follows a limited number of forms and hops, and can miss a lower path.", "Fixed settings of the search for hops, unless a run says otherwise: BFGS relaxes the defect's forms to 0.015 eV/Å or for 150 steps, whichever comes first. Each hop is first relaxed halfway along, in up to 5 of the roomiest ways past the atoms in between. Only hops that may bear on a barrier, and a few more, get a band, by one of those ways. Another way gets one only if its middle lies below that band's top, so a lower way can be missed. A band starts with 5 to 9 images between its ends, and has springs of 1 eV/Å² and the improved tangent. FIRE moves it to 0.3 eV/Å or for 25 steps, and then, with its top image climbing and looser limits for the others, to 0.04 eV/Å or for 80 steps. A band that passes a resting place is split there. A top image that hasn't settled is then moved on its own, by BFGS. A hop is given up if its ends relax to other places, if over 0.12 eV/Å is left on its top image, or if an atom jumps over 2.2 Å between images. In a larger cell BFGS relaxes each form and saddle to 0.01 eV/Å or for 110 steps, with a saddle kept from moving along its unstable mode, or along its band if none is found. It counts as lost there if its fastest atom's distance to one of its 4 nearest neighbours changes by over 0.3 Å. Any band still running 120 minutes into the search is stopped, and so is any relaxation at 180 minutes.", "Fixed settings of the denser bands in PET-MAD: up to 12 hops that still have no saddle, and may decide the easiest path or the barrier that was asked for, get such bands from two starts, and keep the lower. Those have 7 to 35 images between their ends, whatever number the run has set, and springs of 5 eV/Å². FIRE moves them whole for up to 250 steps, and only then do their top images climb, by BFGS. They are given up 220 minutes into the search, and in this potential the search's other two limits on time are 180 minutes longer than usual.", "Fixed settings of DFT's correction of a hop: it takes up to 10 quasi-Newton steps, which start from the potential's force constants and move no atom over 0.2 Å. They end once the next is predicted to change the energy by under 0.02 eV, or 0.06 after the last that is allowed, and that change is added. A saddle whose first forces reach 0.15 eV/Å (rms) is also tested by a step off it, if any step is left.", "The values leave out spin–orbit coupling."], "caution": "Some of these results are doubtful; see the notes after them.", "values": {"barrier_in_all_three_directions_eV": 4.45, "hops_calculated_in_DFT": [{"between": "La1 and La1", "length_Å": 5.8, "direction": "along ⟨221⟩", "saddle_above_the_lowest_form_eV": 4.39}, {"between": "La1 and La2", "length_Å": 6.24, "direction": "along ⟨221⟩", "saddle_above_the_lowest_form_eV": 4.41}, {"between": "La2 and La2", "length_Å": 5.57, "direction": "along ⟨221⟩", "saddle_above_the_lowest_form_eV": 4.45}], "energy_above_the_lowest_form_eV": {"La1": 0.0, "the form that turned up along a path": 0.0}, "neighbours_of_the_moving_atom": {"at_the_limiting_saddle": "3 Cu at 2.98 to 3.22 Å and 4 Bi at 3.01 to 3.09 Å", "nearest_other_atom_there": "Cu at 3.57 Å", "nearest_Cu_there_had_they_not_moved": "2.86 to 3.25 Å", "nearest_Cu_when_it_is_on_its_lattice_site": "2 at 3.22 Å"}, "by_the_learned_potential_alone": {"barrier_in_all_three_directions_without_size_correction_eV": 3.94, "energies_along_the_limiting_hop_without_size_correction_eV": [0.79, 1.22, 2.34, 3.37, 3.82, 3.94, 3.78, 3.27, 2.2, 1.15, 0.76], "limiting_hop_bows_by_Å": 1.2}}, "structure": {"cell": {"a": 4.566, "c": 20.041}, "sites": [["La", "2g", 0, 0.5, 0.1203], ["La", "2g", 0, 0.5, 0.6133], ["Cu", "1a", 0, 0, 0], ["Cu", "1b", 0.5, 0.5, 0], ["Cu", "1c", 0.5, 0.5, 0.5], ["Bi", "2e", 0, 0, 0.2519], ["Bi", "2f", 0.5, 0.5, 0.2533], ["Bi", "2g", 0, 0.5, 0.4311], ["Bi", "2g", 0, 0.5, 0.9243]], "relaxed_in": "r²SCAN+rVV10", "starting_structure": "a calculated one from the Alexandria database"}, "ground_state": {"method": "r²SCAN+rVV10", "program": "dft", "energy_above_hull_meV_per_atom": 13, "magnetic_order": "none"}, "notes_on_the_results": {"notes": ["In PET-MAD the perfect supercell is slightly unstable: relaxed from small random shifts, its atoms end up to 0.28 Å from their sites, and its energy falls by 0.5 meV per atom, or 0.06 eV in all. The hops are those of the distorted supercell, with one of each kind standing for the rest, though sites that should be alike differ by 0.03 eV.", "As the potential relaxes it in this supercell, without DFT, the vacancy can rest in several forms. The lowest turned up only along one of the paths, and is at La1. Another, which is 0.05 eV higher, is at La1 too, with the atoms round it relaxed differently. Another, which is 0.79 eV higher, is at La2.", "The potential's figures are counted from its own lowest form, which it puts 0.05 eV below the one that is lowest in r²SCAN+rVV10.", "The barrier isn't corrected for the strain between the defect and its periodic copies, which is often worth 0.1 eV. The potential's correction, from a cell of 240 atoms (18.3 Å), wasn't applied, since not every form and saddle could be followed into that cell. With the larger cell's energies, the potential's own barrier would go from 3.94 to 4.09 eV. No elastic band was run there, and its forms and saddles were only relaxed again, so one of them may have turned into another.", "On the potential's vacancy and saddle, r²SCAN+rVV10 found forces of 0.12 eV/Å (rms). Relaxing them in r²SCAN+rVV10 moved atoms by up to 0.14 Å. That took 2 steps for the vacancy and 2 steps for the saddle.", "Of 13 candidate hops, the potential has a finished band for 10. With no correction for the cell's size, it has the limiting hop's top at 3.94 eV. The lowest hops that this calculation left to the potential are one from La1 to La1, of 4.57 Å along a, with its top at 2.30 eV; another from La1 to La1, of 4.57 Å along a, at 2.36 eV; one from La2 to La2, of 4.57 Å along a, at 2.52 eV. Those with no finished band include one from La1 to La2, of 8.98 Å, whose roughly relaxed middle lies at 3.92 eV (though its saddle is probably over 4.21).", "The easiest path, which crosses the crystal along a, or along a like direction in a separate row, takes 2.64 eV, by a calculation that rests partly on structures which only the potential relaxed.", "The potential's own barrier is rough, as any over 3 eV is, since a potential learns few cells that are so squeezed.", "In the supercell the potential has 2.36 eV for the saddle that limits its own easiest path, and on the same structures, with no atom moved, a second potential, PET-OMat, has 2.56 eV."]}, "run_times": {"this_property": ["The learned potential PET-MAD, relaxations and nudged elastic bands for a vacancy's hops, then single points of the smaller cell in PET-OMat (119 atoms, at least 10 paths, minima and saddles relaxed again with 239 atoms): 4.0 h on 16 vCPUs (AMD EPYC).", "The learned potential PET-MAD, finite-difference Hessian to precondition DFT's steps, 5 runs (119 atoms): 1.7 to 2.0 min each on 4 vCPUs (Intel Xeon), summing to 9.5 min.", "r²SCAN+rVV10 single point, 20 runs (119 atoms, 18 k-points): 2.5 to 14 min each on 16 vCPUs, summing to 2.5 h.", "Together these used 103 vCPU-hours."]}}